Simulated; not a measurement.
{"pair": "Li–Hg", "atomic_numbers": [3, 80], "series": ["Short-range repulsion between Li and another atom", "Short-range repulsion between Hg and another atom"], "about": "The energy of two neutral atoms as they're pushed together, over that of the separate atoms in the same method. It sets how an ion scatters and slows in plasma etching, sputtering and implantation. Each value is that of the lowest electronic state found with the nuclei at rest. A real collision can be too fast to stay in that state, and can eject electrons, and in a solid the neighbours change the last few eV.", "method": "All-electron calculations in PySCF, spin-unrestricted, with scalar relativity (spin-free X2C), Gaussian nuclei, density fitting and no spin–orbit coupling. The basis is Dyall's uncontracted all-electron triple-zeta one, to which we added even-tempered diffuse functions, and d and f functions in its gaps. It has no counterpoise correction. Of the functionals, r²SCAN is the main one, and only ωB97M-V has a term for dispersion.", "search": "At each distance r²SCAN searched the spins and the numbers of filled σ, π, δ and φ orbitals, in the like double-zeta basis, with real orbitals and the symmetry C2v. It moved one electron at a time, tried the neighbouring distances' configurations and orbitals, and tried opposite spins on the two atoms. The other methods ranked up to twelve of its configurations within 2 eV of its lowest, in that basis. Its own lowest few and each of theirs were then run in the triple-zeta basis, where each method gives its lowest. They all start from r²SCAN's orbitals, so they can miss a state that it puts higher or lacks, as where Hartree–Fock would part the two spins further, or slide into another of the same symmetry. No solution's stability was tested, so one may be a saddle point, and too high. For each free atom, up to eight within 2 eV were run in every method. A d-block atom was also run from every high-spin filling of its s and d orbitals, and of their hybrids. Under about 100 eV, Hartree–Fock then made a like search of its own for the pair, and gives the lower of its two results. MP2 and CCSD(T) weren't run on that search's states.", "correlated_methods": "CCSD(T) is unrestricted MP2 in the triple-zeta basis, plus the difference between CCSD(T) and MP2 in the double-zeta one, without its highest empty orbitals. For the pair it's the lowest over the configurations that are lowest in r²SCAN, ωB97M-V or MP2. A run with an amplitude over 0.6 has broken down, and isn't counted, for the pair or for an atom. CCSD(T) also needs the same Hartree–Fock determinant in both bases. So under 100 eV it isn't given where a jump in the difference between their MP2 correlation energies suggests otherwise, as at about 0.2% of points. MP2 and CCSD(T) correlate the outer 13 of the 83 electrons, and are given only at distances where a gap still lies between those and the rest. In MP2 tests of four heavy pairs that freeze shallow shells, that raised the repulsion by up to 4% at 20 to 110 eV, and by up to 16% at a few eV.", "formulas": "ZBL, Kr–C and Molière aren't calculations of this pair. They're the general screened Coulomb formulas that simulators of sputtering and implantation use, with the last two on Firsov's screening length, as in SDTrimSP's manual (Mutzke et al., report IPP 2019-02).", "numerical_checks": "A sample of 89 pairs was searched again, about twice as widely. Atoms with open d shells are the hardest to search, and there is one such atom in 39 of those pairs, and two in 14. Of the sample's 1845 distances, the second search was over 0.05 eV lower at 5 (at worst by 0.08 eV, for Mg–La at 2.2 Å, or 4% of its energy of 2.11 eV), and the first at 4 (at worst by 0.12 eV, for Br–Zr at 2 Å, or 7.1% of its energy of -1.67 eV). At 24 test geometries of 12 pairs, a much finer grid, exact integrals on the same density, and dropping fewer nearly dependent functions each moved r²SCAN's repulsion by at most 0.004 eV, and at most 0.7%.", "lab_check": "This sort of pair hasn't been checked against measurements, which we have only for pairs of noble gases. Pairs of noble gases missed our check against 26 curves of 14 pairs, which were fitted to the scattering of fast beams between 1954 and 1974, and mostly come from one review (Leonas, Sov. Phys. Usp. 15, 266 (1973)). At the middles of those curves, from 0.4 to 78 eV, r²SCAN's closest approach is off by a mean 5.4% (the mark was 5%, the signed mean is +3.7% and the worst 13%), CCSD(T)'s by 5.4% and the ZBL formula's by 9.7%. In its changes between pairs, of a mean 0.61 Å, r²SCAN is off by 21% (the mark was a third), with the right sign in 219 of the 222 over 0.1 Å.", "free_atoms_in_r²SCAN": {"Li": {"spin": 1, "highest_filled_level_eV": -3.26}, "Hg": {"spin": 0, "highest_filled_level_eV": -7.01}}, "energies_eV": [{"distance_Å": 0.125, "r²SCAN": 9863.6, "LDA": 9860.5, "PBE0": 9862.0, "ωB97M-V": 9862.5, "Hartree–Fock": 9861.0, "ZBL": 10935.0, "Kr–C": 10207.7, "Molière": 9785.1}, {"distance_Å": 0.15, "r²SCAN": 7000.0, "LDA": 6997.8, "PBE0": 6998.8, "ωB97M-V": 6999.1, "Hartree–Fock": 6997.2, "ZBL": 7893.8, "Kr–C": 7313.1, "Molière": 7028.8}, {"distance_Å": 0.2, "r²SCAN": 3879.9, "LDA": 3878.7, "PBE0": 3879.4, "ωB97M-V": 3879.5, "Hartree–Fock": 3877.4, "ZBL": 4522.8, "Kr–C": 4156.7, "Molière": 4043.2}, {"distance_Å": 0.25, "r²SCAN": 2389.9, "LDA": 2388.4, "PBE0": 2389.7, "ωB97M-V": 2390.0, "Hartree–Fock": 2388.7, "ZBL": 2815.1, "Kr–C": 2579.2, "Molière": 2567.3}, {"distance_Å": 0.3, "r²SCAN": 1580.2, "LDA": 1578.2, "PBE0": 1580.2, "ωB97M-V": 1580.5, "Hartree–Fock": 1580.4, "MP2": 1582.4, "CCSD(T)": 1582.0, "ZBL": 1852.7, "Kr–C": 1693.8, "Molière": 1741.2}, {"distance_Å": 0.35, "r²SCAN": 1086.4, "LDA": 1084.0, "PBE0": 1086.3, "ωB97M-V": 1086.4, "Hartree–Fock": 1087.2, "MP2": 1089.1, "CCSD(T)": 1088.6, "ZBL": 1270.7, "Kr–C": 1158.0, "Molière": 1236.2}, {"distance_Å": 0.4, "r²SCAN": 765.3, "LDA": 763.2, "PBE0": 765.4, "ωB97M-V": 765.4, "Hartree–Fock": 766.4, "MP2": 768.1, "CCSD(T)": 767.5, "ZBL": 900.1, "Kr–C": 816.2, "Molière": 906.5}, {"distance_Å": 0.45, "r²SCAN": 551.6, "LDA": 549.6, "PBE0": 551.6, "ωB97M-V": 551.5, "Hartree–Fock": 552.5, "MP2": 554.1, "CCSD(T)": 553.6, "ZBL": 654.4, "Kr–C": 589.6, "Molière": 680.5}, {"distance_Å": 0.5, "r²SCAN": 406.6, "LDA": 404.7, "PBE0": 406.6, "ωB97M-V": 406.5, "Hartree–Fock": 407.5, "MP2": 409.0, "CCSD(T)": 408.5, "ZBL": 486.1, "Kr–C": 434.7, "Molière": 519.9}, {"distance_Å": 0.6, "r²SCAN": 234.7, "LDA": 232.7, "PBE0": 234.7, "ωB97M-V": 234.6, "Hartree–Fock": 235.7, "MP2": 237.2, "CCSD(T)": 236.7, "ZBL": 282.2, "Kr–C": 248.1, "Molière": 314.8}, {"distance_Å": 0.7, "r²SCAN": 143.8, "LDA": 141.8, "PBE0": 143.8, "ωB97M-V": 143.8, "Hartree–Fock": 145.2, "MP2": 146.4, "CCSD(T)": 145.9, "ZBL": 172.5, "Kr–C": 149.0, "Molière": 197.1}, {"distance_Å": 0.8, "r²SCAN": 91.33, "LDA": 89.36, "PBE0": 91.33, "ωB97M-V": 91.34, "Hartree–Fock": 92.9, "MP2": 93.56, "CCSD(T)": 93.22, "ZBL": 109.6, "Kr–C": 93.08, "Molière": 126.3}, {"distance_Å": 0.9, "r²SCAN": 59.18, "LDA": 57.49, "PBE0": 59.19, "ωB97M-V": 59.15, "Hartree–Fock": 60.72, "MP2": 60.85, "CCSD(T)": 60.67, "ZBL": 71.73, "Kr–C": 59.88, "Molière": 82.23}, {"distance_Å": 1.0, "r²SCAN": 38.91, "LDA": 37.57, "PBE0": 38.97, "ωB97M-V": 38.89, "Hartree–Fock": 40.17, "MP2": 40.16, "CCSD(T)": 40.04, "ZBL": 48.08, "Kr–C": 39.41, "Molière": 54.24}, {"distance_Å": 1.1, "r²SCAN": 26.03, "LDA": 24.97, "PBE0": 26.13, "ωB97M-V": 26.03, "Hartree–Fock": 27.12, "MP2": 27.0, "CCSD(T)": 26.92, "ZBL": 32.87, "Kr–C": 26.39, "Molière": 36.15}, {"distance_Å": 1.2, "r²SCAN": 17.74, "LDA": 16.87, "PBE0": 17.86, "ωB97M-V": 17.76, "Hartree–Fock": 18.74, "MP2": 18.52, "CCSD(T)": 18.46, "ZBL": 22.87, "Kr–C": 17.92, "Molière": 24.29}, {"distance_Å": 1.3, "r²SCAN": 12.27, "LDA": 11.55, "PBE0": 12.42, "ωB97M-V": 12.32, "Hartree–Fock": 13.23, "MP2": 12.92, "CCSD(T)": 12.88, "ZBL": 16.16, "Kr–C": 12.3, "Molière": 16.44}, {"distance_Å": 1.4, "r²SCAN": 8.573, "LDA": 7.977, "PBE0": 8.737, "ωB97M-V": 8.641, "Hartree–Fock": 9.506, "MP2": 9.127, "CCSD(T)": 9.106, "ZBL": 11.58, "Kr–C": 8.513, "Molière": 11.19}, {"distance_Å": 1.5, "r²SCAN": 6.031, "LDA": 5.526, "PBE0": 6.202, "ωB97M-V": 6.108, "Hartree–Fock": 6.931, "MP2": 6.506, "CCSD(T)": 6.499, "ZBL": 8.408, "Kr–C": 5.934, "Molière": 7.656}, {"distance_Å": 1.6, "r²SCAN": 4.262, "LDA": 3.829, "PBE0": 4.433, "ωB97M-V": 4.341, "Hartree–Fock": 5.121, "MP2": 4.673, "CCSD(T)": 4.673, "ZBL": 6.177, "Kr–C": 4.16, "Molière": 5.262}, {"distance_Å": 1.8, "r²SCAN": 2.114, "LDA": 1.768, "PBE0": 2.227, "ωB97M-V": 2.239, "Hartree–Fock": 2.816, "MP2": 2.389, "CCSD(T)": 2.407, "ZBL": 3.445, "Kr–C": 2.073, "Molière": 2.514}, {"distance_Å": 2.0, "r²SCAN": 0.903, "LDA": 0.629, "PBE0": 1.01, "ωB97M-V": 1.027, "Hartree–Fock": 1.533, "MP2": 1.158, "CCSD(T)": 1.159, "ZBL": 1.996, "Kr–C": 1.048, "Molière": 1.216}, {"distance_Å": 2.2, "r²SCAN": 0.276, "LDA": 0.057, "PBE0": 0.376, "ωB97M-V": 0.377, "Hartree–Fock": 0.83, "MP2": 0.523, "CCSD(T)": 0.506, "ZBL": 1.193, "Kr–C": 0.535, "Molière": 0.594}, {"distance_Å": 2.4, "r²SCAN": -0.032, "LDA": -0.209, "PBE0": 0.06, "ωB97M-V": 0.053, "Hartree–Fock": 0.45, "MP2": 0.206, "CCSD(T)": 0.176, "ZBL": 0.733, "Kr–C": 0.276, "Molière": 0.293}, {"distance_Å": 2.6, "r²SCAN": -0.17, "LDA": -0.314, "PBE0": -0.086, "ωB97M-V": -0.091, "Hartree–Fock": 0.249, "MP2": 0.055, "CCSD(T)": 0.019, "ZBL": 0.459, "Kr–C": 0.143, "Molière": 0.145}], "closest_approach": {"about": "The turning point of a head-on collision with that energy in the centre-of-mass frame, by interpolating each method's energies.", "values": [{"energy_eV": 1, "distance_Å": {"r²SCAN": 1.978, "LDA": 1.919, "PBE0": 2.002, "ωB97M-V": 2.006, "Hartree–Fock": 2.139, "MP2": 2.039, "CCSD(T)": 2.038, "ZBL": 2.271, "Kr–C": 2.014, "Molière": 2.054}, "formulas'_errors_in_%_of_r²SCAN's_distance": {"ZBL": 14.8, "Kr–C": 1.8, "Molière": 3.9}, "of_the_methods_but_Hartree–Fock": {"spread_in_%_of_r²SCAN's_distance": 6.0, "against_ZBL": "all stop the atoms closer together"}}, {"energy_eV": 3, "distance_Å": {"r²SCAN": 1.702, "LDA": 1.666, "PBE0": 1.715, "ωB97M-V": 1.713, "Hartree–Fock": 1.779, "MP2": 1.733, "CCSD(T)": 1.735, "ZBL": 1.849, "Kr–C": 1.693, "Molière": 1.752}, "formulas'_errors_in_%_of_r²SCAN's_distance": {"ZBL": 8.6, "Kr–C": -0.5, "Molière": 2.9}, "of_the_methods_but_Hartree–Fock": {"spread_in_%_of_r²SCAN's_distance": 4.1, "against_ZBL": "all stop the atoms closer together"}}, {"energy_eV": 10, "distance_Å": {"r²SCAN": 1.357, "LDA": 1.339, "PBE0": 1.361, "ωB97M-V": 1.358, "Hartree–Fock": 1.384, "MP2": 1.373, "CCSD(T)": 1.373, "ZBL": 1.445, "Kr–C": 1.356, "Molière": 1.429}, "formulas'_errors_in_%_of_r²SCAN's_distance": {"ZBL": 6.5, "Kr–C": -0.1, "Molière": 5.4}, "of_the_methods_but_Hartree–Fock": {"spread_in_%_of_r²SCAN's_distance": 2.6, "against_ZBL": "all stop the atoms closer together"}}, {"energy_eV": 30, "distance_Å": {"r²SCAN": 1.064, "LDA": 1.055, "PBE0": 1.065, "ωB97M-V": 1.064, "Hartree–Fock": 1.074, "MP2": 1.073, "CCSD(T)": 1.072, "ZBL": 1.125, "Kr–C": 1.068, "Molière": 1.147}, "formulas'_errors_in_%_of_r²SCAN's_distance": {"ZBL": 5.7, "Kr–C": 0.3, "Molière": 7.7}, "of_the_methods_but_Hartree–Fock": {"spread_in_%_of_r²SCAN's_distance": 1.7, "against_ZBL": "all stop the atoms closer together"}}, {"energy_eV": 100, "distance_Å": {"r²SCAN": 0.78, "LDA": 0.775, "PBE0": 0.78, "ωB97M-V": 0.78, "Hartree–Fock": 0.783, "MP2": 0.785, "CCSD(T)": 0.784, "ZBL": 0.821, "Kr–C": 0.784, "Molière": 0.854}, "formulas'_errors_in_%_of_r²SCAN's_distance": {"ZBL": 5.3, "Kr–C": 0.6, "Molière": 9.5}, "of_the_methods_but_Hartree–Fock": {"spread_in_%_of_r²SCAN's_distance": 1.2, "against_ZBL": "all stop the atoms closer together"}}, {"energy_eV": 300, "distance_Å": {"r²SCAN": 0.554, "LDA": 0.552, "PBE0": 0.554, "ωB97M-V": 0.554, "Hartree–Fock": 0.554, "MP2": 0.555, "CCSD(T)": 0.555, "ZBL": 0.588, "Kr–C": 0.565, "Molière": 0.61}, "formulas'_errors_in_%_of_r²SCAN's_distance": {"ZBL": 6.2, "Kr–C": 2.0, "Molière": 10.2}, "of_the_methods_but_Hartree–Fock": {"spread_in_%_of_r²SCAN's_distance": 0.5, "against_ZBL": "all stop the atoms closer together"}}, {"energy_eV": 1000, "distance_Å": {"r²SCAN": 0.3615, "LDA": 0.3612, "PBE0": 0.3615, "ωB97M-V": 0.3616, "Hartree–Fock": 0.3617, "MP2": 0.3619, "CCSD(T)": 0.3619, "ZBL": 0.3843, "Kr–C": 0.3705, "Molière": 0.3837}, "formulas'_errors_in_%_of_r²SCAN's_distance": {"ZBL": 6.3, "Kr–C": 2.5, "Molière": 6.1}, "of_the_methods_but_Hartree–Fock": {"spread_in_%_of_r²SCAN's_distance": 0.2, "against_ZBL": "all stop the atoms closer together"}}, {"energy_eV": 3000, "distance_Å": {"r²SCAN": 0.2255, "LDA": 0.2254, "PBE0": 0.2254, "ωB97M-V": 0.2255, "Hartree–Fock": 0.2254, "ZBL": 0.2429, "Kr–C": 0.2334, "Molière": 0.2319}, "formulas'_errors_in_%_of_r²SCAN's_distance": {"ZBL": 7.7, "Kr–C": 3.5, "Molière": 2.8}, "of_the_methods_but_Hartree–Fock": {"spread_in_%_of_r²SCAN's_distance": 0.0, "against_ZBL": "all stop the atoms closer together"}}]}, "momentum_transfer_cross_section": {"about": "The classical scattering integral of 1 − cos θ over the impact area, at that energy in the centre-of-mass frame, by our own quadrature. A calculated curve counts only where it's positive, so the pair's attraction is left out. The nuclear stopping is the energy that the moving atom loses to one at rest, integrated over the impact area, and so is that area times half its loss in a head-on collision. It's for the elements' mean masses, and leaves out electronic stopping.", "values": [{"energy_eV": 100, "area_Å²": {"r²SCAN": 2.35, "LDA": 2.31, "PBE0": 2.34, "ωB97M-V": 2.34, "Hartree–Fock": 2.37, "MP2": 2.38, "CCSD(T)": 2.37, "ZBL": 2.59, "Kr–C": 2.36, "Molière": 2.78}, "formulas'_errors_in_%_of_r²SCAN's_area": {"ZBL": 10.6, "Kr–C": 0.7, "Molière": 18.6}, "nuclear_stopping": {"Li on Hg": {"energy_in_the_laboratory_eV": 103, "eV_Å²": {"r²SCAN": 15.7, "ZBL": 17.3}}, "Hg on Li": {"energy_in_the_laboratory_eV": 2990, "eV_Å²": {"r²SCAN": 453.0, "ZBL": 501.0}}}}, {"energy_eV": 300, "area_Å²": {"r²SCAN": 1.24, "LDA": 1.23, "PBE0": 1.24, "ωB97M-V": 1.24, "Hartree–Fock": 1.24, "MP2": 1.25, "CCSD(T)": 1.25, "ZBL": 1.39, "Kr–C": 1.27, "Molière": 1.51}, "formulas'_errors_in_%_of_r²SCAN's_area": {"ZBL": 11.8, "Kr–C": 2.7, "Molière": 21.5}, "nuclear_stopping": {"Li on Hg": {"energy_in_the_laboratory_eV": 310, "eV_Å²": {"r²SCAN": 24.9, "ZBL": 27.8}}, "Hg on Li": {"energy_in_the_laboratory_eV": 8971, "eV_Å²": {"r²SCAN": 719.0, "ZBL": 803.0}}}}, {"energy_eV": 1000, "area_Å²": {"r²SCAN": 0.553, "LDA": 0.552, "PBE0": 0.553, "ωB97M-V": 0.553, "Hartree–Fock": 0.554, "MP2": 0.555, "CCSD(T)": 0.555, "ZBL": 0.625, "Kr–C": 0.58, "Molière": 0.65}, "formulas'_errors_in_%_of_r²SCAN's_area": {"ZBL": 12.9, "Kr–C": 4.7, "Molière": 17.4}, "nuclear_stopping": {"Li on Hg": {"energy_in_the_laboratory_eV": 1035, "eV_Å²": {"r²SCAN": 37.0, "ZBL": 41.8}}, "Hg on Li": {"energy_in_the_laboratory_eV": 29904, "eV_Å²": {"r²SCAN": 1070.0, "ZBL": 1210.0}}}}, {"energy_eV": 3000, "area_Å²": {"r²SCAN": 0.234, "LDA": 0.233, "PBE0": 0.234, "ωB97M-V": 0.234, "Hartree–Fock": 0.234, "ZBL": 0.268, "Kr–C": 0.248, "Molière": 0.256}, "formulas'_errors_in_%_of_r²SCAN's_area": {"ZBL": 14.6, "Kr–C": 6.3, "Molière": 9.5}, "nuclear_stopping": {"Li on Hg": {"energy_in_the_laboratory_eV": 3104, "eV_Å²": {"r²SCAN": 46.9, "ZBL": 53.7}}, "Hg on Li": {"energy_in_the_laboratory_eV": 89711, "eV_Å²": {"r²SCAN": 1360.0, "ZBL": 1550.0}}}}]}, "electronic_states": {"about": "In r²SCAN. The screening is the energy as a share of the bare nuclei's repulsion. The spin is the excess of electrons with one spin over those with the other, or 2S. Where S² is well over S(S + 1), the determinant mixes several spin states, and its spin needn't be the true ground state's. Other methods' spins are given where their lowest configuration's differs. A dipole is positive if the second atom's end is. The next configuration's energy is over the lowest's, and is given only where one that was run lies within 1 eV. It has to differ in its numbers of σ, π, δ or φ electrons, or of doubly filled orbitals.", "values": [{"distance_Å": 0.125, "screening": 0.357, "electrons": "29 σ, 34 π, 16 δ, 4 φ", "spin": 3, "S²": 3.75, "highest_filled_level_eV": -5.3, "dipole_D": 0.15, "next_configuration_eV": 0.97, "starts_tried": 10}, {"distance_Å": 0.15, "screening": 0.304, "electrons": "29 σ, 34 π, 16 δ, 4 φ", "spin": 3, "S²": 3.75, "highest_filled_level_eV": -5.25, "dipole_D": 0.17, "next_configuration_eV": 0.81, "starts_tried": 11}, {"distance_Å": 0.2, "screening": 0.225, "electrons": "29 σ, 34 π, 16 δ, 4 φ", "spin": 3, "S²": 3.75, "highest_filled_level_eV": -5.2, "dipole_D": 0.16, "next_configuration_eV": 0.7, "starts_tried": 11}, {"distance_Å": 0.25, "screening": 0.173, "electrons": "29 σ, 34 π, 16 δ, 4 φ", "spin": 3, "S²": 3.75, "highest_filled_level_eV": -5.15, "dipole_D": 0.1, "next_configuration_eV": 0.6, "starts_tried": 11}, {"distance_Å": 0.3, "screening": 0.137, "electrons": "29 σ, 34 π, 16 δ, 4 φ", "spin": 3, "S²": 3.75, "highest_filled_level_eV": -5.05, "dipole_D": 0.04, "spin_in_other_methods": {"LDA": 1, "ωB97M-V": 1}, "next_configuration_eV": 0.31, "starts_tried": 10}, {"distance_Å": 0.35, "screening": 0.11, "electrons": "30 σ, 33 π, 16 δ, 4 φ", "spin": 1, "S²": 0.76, "highest_filled_level_eV": -4.54, "dipole_D": -1.39, "spin_in_other_methods": {"Hartree–Fock": 3}, "next_configuration_eV": 0.07, "starts_tried": 9}, {"distance_Å": 0.4, "screening": 0.0886, "electrons": "30 σ, 33 π, 16 δ, 4 φ", "spin": 1, "S²": 0.76, "highest_filled_level_eV": -4.4, "dipole_D": -1.36, "spin_in_other_methods": {"Hartree–Fock": 3}, "next_configuration_eV": 0.33, "starts_tried": 9}, {"distance_Å": 0.45, "screening": 0.0718, "electrons": "30 σ, 33 π, 16 δ, 4 φ", "spin": 1, "S²": 0.76, "highest_filled_level_eV": -4.34, "dipole_D": -1.29, "next_configuration_eV": 0.46, "starts_tried": 9}, {"distance_Å": 0.5, "screening": 0.0588, "electrons": "30 σ, 33 π, 16 δ, 4 φ", "spin": 1, "S²": 0.76, "highest_filled_level_eV": -4.33, "dipole_D": -1.27, "next_configuration_eV": 0.49, "starts_tried": 9}, {"distance_Å": 0.6, "screening": 0.0407, "electrons": "30 σ, 33 π, 16 δ, 4 φ", "spin": 1, "S²": 0.76, "highest_filled_level_eV": -4.32, "dipole_D": -1.54, "spin_in_other_methods": {"Hartree–Fock": 3}, "next_configuration_eV": 0.48, "starts_tried": 9}, {"distance_Å": 0.7, "screening": 0.0291, "electrons": "30 σ, 33 π, 16 δ, 4 φ", "spin": 1, "S²": 0.76, "highest_filled_level_eV": -4.22, "dipole_D": -2.35, "spin_in_other_methods": {"Hartree–Fock": 3}, "next_configuration_eV": 0.54, "starts_tried": 10}, {"distance_Å": 0.8, "screening": 0.0211, "electrons": "30 σ, 33 π, 16 δ, 4 φ", "spin": 1, "S²": 0.76, "highest_filled_level_eV": -3.98, "dipole_D": -3.45, "spin_in_other_methods": {"Hartree–Fock": 3}, "next_configuration_eV": 0.78, "starts_tried": 11}, {"distance_Å": 0.9, "screening": 0.0154, "electrons": "30 σ, 33 π, 16 δ, 4 φ", "spin": 1, "S²": 0.75, "highest_filled_level_eV": -3.66, "dipole_D": -4.04, "starts_tried": 11}, {"distance_Å": 1.0, "screening": 0.0113, "electrons": "30 σ, 33 π, 16 δ, 4 φ", "spin": 1, "S²": 0.76, "highest_filled_level_eV": -3.38, "dipole_D": -3.73, "next_configuration_eV": 0.75, "starts_tried": 10}, {"distance_Å": 1.1, "screening": 0.00829, "electrons": "30 σ, 33 π, 16 δ, 4 φ", "spin": 1, "S²": 0.76, "highest_filled_level_eV": -3.18, "dipole_D": -3.29, "next_configuration_eV": 0.56, "starts_tried": 7}, {"distance_Å": 1.2, "screening": 0.00616, "electrons": "30 σ, 33 π, 16 δ, 4 φ", "spin": 1, "S²": 0.76, "highest_filled_level_eV": -3.03, "dipole_D": -2.99, "next_configuration_eV": 0.47, "starts_tried": 6}, {"distance_Å": 1.3, "screening": 0.00461, "electrons": "30 σ, 33 π, 16 δ, 4 φ", "spin": 1, "S²": 0.76, "highest_filled_level_eV": -2.92, "dipole_D": -2.81, "next_configuration_eV": 0.4, "starts_tried": 6}, {"distance_Å": 1.4, "screening": 0.00347, "electrons": "30 σ, 33 π, 16 δ, 4 φ", "spin": 1, "S²": 0.76, "highest_filled_level_eV": -2.82, "dipole_D": -2.72, "next_configuration_eV": 0.33, "starts_tried": 6}, {"distance_Å": 1.5, "screening": 0.00262, "electrons": "30 σ, 33 π, 16 δ, 4 φ", "spin": 1, "S²": 0.75, "highest_filled_level_eV": -2.73, "dipole_D": -2.68, "next_configuration_eV": 0.25, "starts_tried": 6}, {"distance_Å": 1.6, "screening": 0.00197, "electrons": "30 σ, 33 π, 16 δ, 4 φ", "spin": 1, "S²": 0.75, "highest_filled_level_eV": -2.66, "dipole_D": -2.68, "next_configuration_eV": 0.16, "starts_tried": 6}, {"distance_Å": 1.8, "screening": 0.0011, "electrons": "31 σ, 32 π, 16 δ, 4 φ", "spin": 1, "S²": 0.75, "highest_filled_level_eV": -2.82, "dipole_D": 1.1, "next_configuration_eV": 0.05, "starts_tried": 6}, {"distance_Å": 2.0, "screening": 0.000522, "electrons": "31 σ, 32 π, 16 δ, 4 φ", "spin": 1, "S²": 0.75, "highest_filled_level_eV": -2.88, "dipole_D": 0.44, "next_configuration_eV": 0.28, "starts_tried": 6}, {"distance_Å": 2.2, "screening": 0.000176, "electrons": "31 σ, 32 π, 16 δ, 4 φ", "spin": 1, "S²": 0.75, "highest_filled_level_eV": -2.94, "dipole_D": -0.03, "next_configuration_eV": 0.5, "starts_tried": 6}, {"distance_Å": 2.4, "screening": -2.25e-05, "electrons": "31 σ, 32 π, 16 δ, 4 φ", "spin": 1, "S²": 0.75, "highest_filled_level_eV": -3.01, "dipole_D": -0.35, "next_configuration_eV": 0.7, "starts_tried": 6}, {"distance_Å": 2.6, "screening": -0.000128, "electrons": "31 σ, 32 π, 16 δ, 4 φ", "spin": 1, "S²": 0.76, "highest_filled_level_eV": -3.07, "dipole_D": -0.56, "next_configuration_eV": 0.89, "starts_tried": 6}]}, "convergence_with_the_basis": [{"distance_Å": 0.25, "r²SCAN_eV": {"double_zeta": 2399.2, "triple_zeta": 2389.9, "quadruple_zeta": 2388.2}, "triple_over_quadruple_in_%": 0.1}, {"distance_Å": 0.6, "r²SCAN_eV": {"double_zeta": 236.6, "triple_zeta": 234.7, "quadruple_zeta": 234.4}, "triple_over_quadruple_in_%": 0.1}, {"distance_Å": 1.1, "r²SCAN_eV": {"double_zeta": 26.42, "triple_zeta": 26.03, "quadruple_zeta": 25.97}, "triple_over_quadruple_in_%": 0.2}, {"distance_Å": 1.8, "r²SCAN_eV": {"double_zeta": 2.184, "triple_zeta": 2.114, "quadruple_zeta": 2.106}, "triple_over_quadruple_in_%": 0.4}], "against_VASP": {"about": "How close VASP's PAW files can come. These are other runs than those above: r²SCAN without spin and with Fermi smearing of 0.3 eV, for the pair and its atoms, so that both codes treat spin and occupations alike. The values are free energies. VASP had its PBE-made files, a cubic box of 11 Å and the stated cutoff. Its error is against PySCF with all electrons, and includes those of its frozen cores, its overlapping spheres, its cutoff and its box, and that of PySCF's basis. The box's reached 3.5% in tests with Cs, at 3 eV. VASP's error is given as a percentage only where the all-electron repulsion is over 3 eV. A null is a run that didn't converge or finish, as VASP's may not where its spheres overlap far.", "values": [{"distance_Å": 0.7, "all_electrons_eV": 143.7, "VASP_eV": {"Li and Hg at 400 eV": 49.3, "Li_sv and Hg at 500 eV": 89.77, "Li_AE_GW and Hg_sv_GW at 900 eV": 174.8}, "error_in_%": {"Li and Hg at 400 eV": -65.7, "Li_sv and Hg at 500 eV": -37.5, "Li_AE_GW and Hg_sv_GW at 900 eV": 21.7}}, {"distance_Å": 0.8, "all_electrons_eV": 91.17, "VASP_eV": {"Li and Hg at 400 eV": 33.13, "Li_sv and Hg at 500 eV": 36.71, "Li_AE_GW and Hg_sv_GW at 900 eV": 105.6}, "error_in_%": {"Li and Hg at 400 eV": -63.7, "Li_sv and Hg at 500 eV": -59.7, "Li_AE_GW and Hg_sv_GW at 900 eV": 15.8}}, {"distance_Å": 0.9, "all_electrons_eV": 58.99, "VASP_eV": {"Li and Hg at 400 eV": 23.74, "Li_sv and Hg at 500 eV": 12.29, "Li_AE_GW and Hg_sv_GW at 900 eV": 65.06}, "error_in_%": {"Li and Hg at 400 eV": -59.7, "Li_sv and Hg at 500 eV": -79.2, "Li_AE_GW and Hg_sv_GW at 900 eV": 10.3}}, {"distance_Å": 1.0, "all_electrons_eV": 38.7, "VASP_eV": {"Li and Hg at 400 eV": 18.31, "Li_sv and Hg at 500 eV": 8.222, "Li_AE_GW and Hg_sv_GW at 900 eV": 41.0}, "error_in_%": {"Li and Hg at 400 eV": -52.7, "Li_sv and Hg at 500 eV": -78.8, "Li_AE_GW and Hg_sv_GW at 900 eV": 5.9}}, {"distance_Å": 1.1, "all_electrons_eV": 25.8, "VASP_eV": {"Li and Hg at 400 eV": 14.82, "Li_sv and Hg at 500 eV": 11.64, "Li_AE_GW and Hg_sv_GW at 900 eV": 26.53}, "error_in_%": {"Li and Hg at 400 eV": -42.6, "Li_sv and Hg at 500 eV": -54.9, "Li_AE_GW and Hg_sv_GW at 900 eV": 2.8}}, {"distance_Å": 1.2, "all_electrons_eV": 17.49, "VASP_eV": {"Li and Hg at 400 eV": 12.06, "Li_sv and Hg at 500 eV": 13.15, "Li_AE_GW and Hg_sv_GW at 900 eV": 17.72}, "error_in_%": {"Li and Hg at 400 eV": -31.1, "Li_sv and Hg at 500 eV": -24.8, "Li_AE_GW and Hg_sv_GW at 900 eV": 1.3}}, {"distance_Å": 1.3, "all_electrons_eV": 12.01, "VASP_eV": {"Li and Hg at 400 eV": 9.574, "Li_sv and Hg at 500 eV": 11.53, "Li_AE_GW and Hg_sv_GW at 900 eV": 12.17}, "error_in_%": {"Li and Hg at 400 eV": -20.3, "Li_sv and Hg at 500 eV": -4.1, "Li_AE_GW and Hg_sv_GW at 900 eV": 1.3}}, {"distance_Å": 1.4, "all_electrons_eV": 8.31, "VASP_eV": {"Li and Hg at 400 eV": 7.345, "Li_sv and Hg at 500 eV": 8.692, "Li_AE_GW and Hg_sv_GW at 900 eV": 8.46}, "error_in_%": {"Li and Hg at 400 eV": -11.6, "Li_sv and Hg at 500 eV": 4.6, "Li_AE_GW and Hg_sv_GW at 900 eV": 1.8}}, {"distance_Å": 1.5, "all_electrons_eV": 5.753, "VASP_eV": {"Li and Hg at 400 eV": 5.443, "Li_sv and Hg at 500 eV": 6.16, "Li_AE_GW and Hg_sv_GW at 900 eV": 5.874}, "error_in_%": {"Li and Hg at 400 eV": -5.4, "Li_sv and Hg at 500 eV": 7.1, "Li_AE_GW and Hg_sv_GW at 900 eV": 2.1}}, {"distance_Å": 1.6, "all_electrons_eV": 3.96, "VASP_eV": {"Li and Hg at 400 eV": 3.908, "Li_sv and Hg at 500 eV": 4.217, "Li_AE_GW and Hg_sv_GW at 900 eV": 4.046}, "error_in_%": {"Li and Hg at 400 eV": -1.3, "Li_sv and Hg at 500 eV": 6.5, "Li_AE_GW and Hg_sv_GW at 900 eV": 2.2}}, {"distance_Å": 1.8, "all_electrons_eV": 1.788, "VASP_eV": {"Li and Hg at 400 eV": 1.844, "Li_sv and Hg at 500 eV": 1.877, "Li_AE_GW and Hg_sv_GW at 900 eV": 1.835}}]}, "run_times": ["a free atom's levels in PySCF, in r²SCAN and then Hartree–Fock, to choose its frozen core, 2 runs (1 atoms): 3 to 8 s each on 16 vCPUs (AMD EPYC).", "all-electron runs of a free atom in PySCF: a search of its configurations in r²SCAN, and then LDA, PBE0, ωB97M-V, Hartree–Fock, MP2 and CCSD(T), 2 runs (1 atoms): 5 to 48 s each on 16 vCPUs (Intel Xeon).", "all-electron runs of the pair at each distance in PySCF: a search of its configurations in r²SCAN, and then LDA, PBE0, ωB97M-V, Hartree–Fock, MP2 and CCSD(T) (2 atoms): 1,124 s on 32 vCPUs (AMD EPYC).", "a search of the pair's configurations, in all-electron Hartree–Fock in PySCF (2 atoms): 471 s on 16 vCPUs (Intel Xeon).", "all-electron r²SCAN single points without spin in PySCF, of the pair and its atoms (2 atoms): 55 s on 16 vCPUs (AMD EPYC)."]}